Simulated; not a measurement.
{"formula": "Li2MnCrF6", "space_group": "P1", "property": "relaxed structure and formation energy", "method": {"name": "r²SCAN+U (U = 1.7 eV on Mn and 1 eV on Cr)", "program": "dft", "known_error": "On oxides and halides with a U in our tests, it missed measured formation enthalpies by 0.03 eV per atom and volumes by 1% on average. Its competing phases and elements may have used any of our builds. Put on one zero, their energies agreed within 0.13 meV per atom in nine of ten, but about one magnetic run in fifty ended in another state."}, "notes": ["A learned potential took the relaxation's first steps, and DFT finished it. No distortion of lower symmetry was looked for, except any that an order of spins or orbitals brings, so the crystal may be unstable against one.", "The hull is built from a list of measured and predicted phases of these elements, in the same method. Most of those were relaxed by a learned potential and then loosely by DFT, which in a few left the potential's cell as it was.", "The energies of the metals with a U, and of O₂, F₂ and Cl₂, each have a shift that is fitted to measured formation enthalpies.", "In our tests on fluorides of Cr and Co, the method favoured the metal's higher valence by about 0.2 eV per metal atom, which bears on the energy above the hull.", "A label such as Li1 counts that element's sites, in the structure's order.", "The formation energy is relative to bcc Li, Mn's fitted energy, Cr's fitted energy and F₂'s fitted energy.", "Our list of phases has no other structure of this formula, so none was compared.", "In our tests on five chlorides and bromides, the gap in r²SCAN with a U was up to 1.5 eV too narrow. We have tested no fluoride, whose gap may be several eV too narrow.", "r²SCAN+U can choose the wrong magnetic order, or give one to a crystal that really has none."], "caution": "Some of these results are doubtful; see the notes after them.", "values": {"formation_energy_eV_per_atom": -2.936, "energy_above_hull_meV_per_atom": 54, "band_gap_eV": 2.42, "gap_is_direct": false, "least_direct_gap_eV": 2.48, "density_g_per_cm3": 3.45, "volume_Å3_per_atom": 11.29, "magnetic_order": "ferrimagnetic", "kind_of_order_is_decided_in_this_method": true, "net_moment_μB_per_formula_unit": 1.0, "dimensions_of_bonding": 3, "is_polar": true, "nearest_neighbours_Å": {"Li–F": 1.87, "Cr–F": 1.98, "Mn–F": 2.09}, "neighbours": {"Li1": "6 F (4 at 1.87 to 2.00 and 2 at 2.52 to 2.54 Å) [LiF₆ octahedron, uneven bonds, angles 67 to 118°]", "Li2": "5 F (4 at 1.88 to 1.95 and 1 at 2.50 Å) [1 more F at 2.72 Å]", "Mn": "6 F at 2.09 to 2.16 Å [MnF₆ octahedron, angles 79 to 103°]", "Cr": "6 F (4 at 1.98 to 2.01 and 2 at 2.41 to 2.42 Å) [CrF₆ octahedron, uneven bonds, angles 79 to 105°]", "F1": "1 Li at 1.87 Å, 1 Cr at 1.98 Å and 1 Mn at 2.16 Å", "F2 and F3": "2 Li at 1.87 to 2.00 Å, 1 Mn at 2.09 to 2.12 Å and 1 Cr at 2.41 to 2.42 Å", "F4, F5 and F6": "2 Li (1 at 1.91 to 1.92 and 1 at 2.50 to 2.54 Å), 1 Cr at 1.99 to 2.01 Å and 1 Mn at 2.12 to 2.15 Å"}, "shortest_distances_of_other_pairs_Å": {"Li–Cr": 3.0, "Li–Mn": 3.03, "Li–Li": 3.61, "Mn–Cr": 3.71}, "lowest_mixture_of_other_formulas": [{"formula": "LiMnCrF6", "space_group": "P321", "share_of_atoms": 0.6, "formation_energy_eV_per_atom": -3.077, "structure_is_by_analogy": true}, {"formula": "LiF", "space_group": "Fm-3m", "share_of_atoms": 0.267, "formation_energy_eV_per_atom": -3.182, "structure_is_from": "the Materials Project"}, {"formula": "MnF2", "space_group": "P4_2/mnm", "share_of_atoms": 0.1, "formation_energy_eV_per_atom": -2.953, "structure_is_from": "the Materials Project"}, {"formula": "Cr", "share_of_atoms": 0.033}], "energy_above_that_mixture_meV_per_atom": 54}, "structure": {"cell": {"a": 5.127, "b": 5.226, "c": 5.447, "alpha": 64.71, "beta": 90.06, "gamma": 62.09}, "sites": [["Li", "1a", 0, 0, 0], ["Li", "1a", 0.475, 0.9854, 0.5018], ["Mn", "1a", 0.2628, 0.4443, 0.8558], ["Cr", "1a", 0.7625, 0.4381, 0.3553], ["F", "1a", 0.0071, 0.6012, 0.13], ["F", "1a", 0.1959, 0.9168, 0.7029], ["F", "1a", 0.3254, 0.9895, 0.1698], ["F", "1a", 0.5383, 0.2595, 0.6125], ["F", "1a", 0.6849, 0.2564, 0.1285], ["F", "1a", 0.8474, 0.5747, 0.6251]], "relaxed_in": "r²SCAN+U (U = 1.7 eV on Mn and 1 eV on Cr)", "before_relaxation": {"source": "a calculated one from the Alexandria database", "space_group": "P1", "cell": {"a": 5.238, "b": 5.311, "c": 5.568, "alpha": 64.3, "beta": 89.93, "gamma": 61.66}, "sites": [["Li", "1a", 0, 0, 0], ["Li", "1a", 0.4771, 0.9874, 0.501], ["Mn", "1a", 0.2662, 0.4408, 0.8592], ["Cr", "1a", 0.7655, 0.4359, 0.3593], ["F", "1a", 0.0182, 0.5899, 0.1352], ["F", "1a", 0.1911, 0.9183, 0.6949], ["F", "1a", 0.3363, 0.9779, 0.1678], ["F", "1a", 0.5395, 0.2584, 0.6183], ["F", "1a", 0.6838, 0.256, 0.1319], ["F", "1a", 0.8545, 0.5688, 0.6309]]}}, "notes_on_the_results": {"notes": ["Through its 6 F, Li1 shares a face with 1 Cr, edges with 3 Mn, and corners with 5 Li (Li–F–Li 120 to 142°) and 3 Cr. Through its 5 F, Li2 shares edges with 1 Mn and 2 Cr, and corners with 5 Li (Li–F–Li 120 to 142°), 3 Mn and 1 Cr. Through its 6 F, Mn shares edges with 4 Li, and corners with 3 Li and 6 Cr. Through its 6 F, Cr shares a face with 1 Li, edges with 2 Li, and corners with 4 Li and 6 Mn.", "The lowest calculated mixture of competing phases rests on the fitted energy of Cr, with which that metal's compounds are usually off by 0.1 eV for each of its atoms, and seldom by over 0.3. Alloys and other metal-rich compounds of Cr are left out in r²SCAN+U, and one of them might lower the mixture.", "Occupations of the d shells' natural orbitals, out of 1 for each spin, with U = 1 eV on Cr and 1.7 eV on Mn: Mn, majority 1.00 × 3, 0.99 × 2 and minority 0.07 × 2, 0.03, 0.02 × 2; Cr, majority 0.99 × 2, 0.98, 0.96, 0.17 and minority 0.13, 0.06, 0.05, 0.04 × 2.", "The electrons with a U may settle in several states, and this is the lowest that a search found in this cell.", "The band gap is indirect, from the zone-boundary point k = (0.5, 0, 0) to the zone-boundary point k = (0.5, 0.5, 0.5). Both edges of the gap belong to the minority spin. The least direct gap within one spin lies at the zone-boundary point k = (0, 0.5, 0). Here k is in the reciprocal axes of the conventional cell."]}, "run_times": {"relaxation_and_ground_state": ["The learned potential PET-OMat, first guess at the structure, which DFT may not use (10 atoms): 11 s on 4 vCPUs (Intel Xeon).", "r²SCAN+U single point, 23 runs (spin-polarised): from 12 s (10 atoms, 48 k-points, light settings) to 33 s (10 atoms, 100 k-points) on 4 vCPUs (Intel Xeon), summing to 7.7 min.", "r²SCAN+U single point, 4 runs (spin-polarised): from 30 s (10 atoms, 392 k-points) to 42 s (20 atoms, 196 k-points) on 16 vCPUs (Intel Xeon), summing to 2.3 min.", "r²SCAN+U search for the lowest filling of the orbitals, 2 runs (10 atoms, 3×3×3 k-mesh, spin-polarised, light settings): 18 to 33 s each on 4 vCPUs (Intel Xeon).", "r²SCAN+U relaxation (10 atoms, 100 k-points, spin-polarised, 7 steps): 29 s on 16 vCPUs (Intel Xeon).", "r²SCAN+U single point with band energies, 2 runs (10 atoms, 392 k-points, spin-polarised): 16 s (bands at 36 k-points) and 1.7 min (bands at 261 k-points) on 16 vCPUs (Intel Xeon).", "Together these used 1.9 vCPU-hours."]}}